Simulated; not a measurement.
{"formula": "LaFe2SiC", "space_group": "Cmcm", "property": "magnetic moments under pressure", "method": {"name": "r²SCAN, from cells of slightly less and more volume with the shape and atoms relaxed, at 0 K", "program": "dft", "known_error": "In our tests of r²SCAN on three strongly magnetic metals, the net moment's fall with pressure was within 12% of the measured one in two of them, but three times too small in YFe₂, and in 29 crystals whose d ln m/d ln V was 1 or more, another meta-GGA found no magnetic order in half, and typically differed by a factor of two in the rest."}, "notes": ["The remaining notes are on the crystal's structure and ground state.", "r²SCAN puts the magnetic metals Cr, Fe and Co too low in energy beside many of their compounds, so one that has been made can seem unstable, most of all where that element is among its competing phases.", "r²SCAN can give a metal moments that are too large, or that the real one lacks, and can choose the wrong order."], "structure": {"cell": {"a": 3.931, "b": 10.832, "c": 7.089}, "sites": [["La", "4c", 0, 0.4552, 0.25], ["Fe", "8f", 0, 0.1682, 0.0613], ["Si", "4c", 0, 0.7337, 0.25], ["C", "4a", 0, 0, 0]], "relaxed_in": "r²SCAN", "starting_structure": "a calculated one from the Alexandria database"}, "values": {"log_moment_slope_with_log_volume": 1.36, "hydrostatic_bulk_modulus_GPa": 117}, "ground_state": {"method": "r²SCAN", "program": "dft", "energy_above_hull_meV_per_atom": 82, "magnetic_order": "antiferromagnetic"}, "notes_on_the_results": {"notes": ["With 2% less and more volume (steps of 0.02 in ln V), and the shape and atoms relaxed, in the same magnetic order, the pressure changes by +2.38 and −2.29 GPa, which is a bulk modulus of 117 GPa. Each 1% of volume changes a by 0.05%, b by 0.44% and c by 0.52%.", "The integral of the spin density's size, which is 1.10 μB per atom, changes by −2.95% when squeezed and by +2.51% when stretched, so d ln m/d ln V is 1.36.", "The remaining notes are on the crystal's structure and ground state.", "Another structure of this formula, one built by analogy with a form of SmFe₂SiC, in space group Cmcm too, with much the same sites, lies 8 meV per atom below the crystal."]}, "run_times": {"this_property": ["r²SCAN relaxation in a fixed cell, 8 runs (20 atoms, 270 k-points, spin-polarised): from 21 s (2 steps) to 90 s (4 steps) on 16 vCPUs, summing to 5.5 min."]}}